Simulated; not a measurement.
{"formula": "Sr3P4O13", "space_group": "P-1", "property": "band gap", "method": {"name": "HSE06, without phonons or spin–orbit coupling, but for the values that name the coupling", "program": "dft"}, "structure": {"cell": {"a": 7.285, "b": 7.732, "c": 10.184, "alpha": 102.32, "beta": 103.46, "gamma": 94.49}, "sites": [["Sr", "2i", 0.2074, 0.2173, 0.1374], ["Sr", "2i", 0.2528, 0.0223, 0.7591], ["Sr", "2i", 0.2852, 0.7703, 0.376], ["P", "2i", 0.1365, 0.4612, 0.86], ["P", "2i", 0.1698, 0.1914, 0.4884], ["P", "2i", 0.3249, 0.8111, 0.0241], ["P", "2i", 0.361, 0.538, 0.6545], ["O", "2i", 0.0273, 0.1799, 0.5737], ["O", "2i", 0.0442, 0.4864, 0.2141], ["O", "2i", 0.095, 0.129, 0.3325], ["O", "2i", 0.1248, 0.2821, 0.8936], ["O", "2i", 0.1635, 0.9003, 0.9521], ["O", "2i", 0.2349, 0.6027, 1.002], ["O", "2i", 0.2395, 0.4049, 0.5157], ["O", "2i", 0.2935, 0.4669, 0.7743], ["O", "2i", 0.3163, 0.7202, 0.6418], ["O", "2i", 0.3464, 0.1065, 0.5433], ["O", "2i", 0.3772, 0.8851, 0.181], ["O", "2i", 0.4332, 0.4865, 0.3181], ["O", "2i", 0.4948, 0.808, 0.9633]], "relaxed_in": "r²SCAN", "starting_structure": "a measured one from the Crystallography Open Database"}, "values": {"band_gap_eV": 7.26, "gap_type": "direct", "valence_top_at": "Γ", "conduction_bottom_at": "Γ", "least_direct_gap_eV": 7.26, "band_gap_with_spin_orbit_eV": 7.26}, "ground_state": {"method": "r²SCAN", "program": "dft", "energy_above_hull_meV_per_atom": 0, "band_gap_eV": 6.14, "magnetic_order": "none"}, "notes_on_the_results": {"notes": ["Spin–orbit coupling doesn't change the gap in r²SCAN on this structure, and so is taken not to change HSE06's."], "on_the_method": {"known_error": "In our tests on 19 crystals other than halides to which it gave over 6 eV, HSE06 missed the measured gap, mostly an edge of absorption, by 0.65 eV on average, and was usually too narrow."}}, "run_times": {"this_property": ["HSE06 single point (40 atoms, 12 k-points): 18 s on 16 vCPUs (AMD EPYC).", "r²SCAN+SOC single point with band energies (40 atoms, 24 k-points, with a search for the band edges over many further k-points): 49 s on 16 vCPUs (AMD EPYC).", "Together these used 18 vCPU-minutes.", "Of these, the runs added for a study of the band edges with spin–orbit coupling (methods run: r²SCAN+SOC) used 13 vCPU-minutes.", "A calculation may also rest on runs that weren't added for it."]}}